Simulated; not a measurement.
{"formula": "Y2Cu2Si", "space_group": "C2/c", "property": "magnetic ground state among collinear orders", "method": {"name": "r²SCAN", "program": "dft", "known_error": "On metals with no moment on V to Ni or in an f shell in our tests, it told rightly whether a magnet has a net moment or is an antiferromagnet in 4 of 7, gave moments to 7 of 18 that have no magnetic order, and made weak magnets' moments several times too large. Its competing phases and elements may have used any of our builds. Put on one zero, their energies agreed within 0.13 meV per atom in nine of ten, but about one magnetic run in fifty ended in another state."}, "notes": ["The moments are spins alone, and a site's is that within a sphere whose radius is about 0.4 of its atom's shortest bond."], "caution": "Some of these results are doubtful; see the notes after them.", "structure": {"cell": {"a": 9.349, "b": 5.482, "c": 7.551, "beta": 102.81}, "sites": [["Y", "8f", 0.1495, 0.129, 0.1497], ["Cu", "8f", 0.1322, 0.3702, 0.5003], ["Si", "4e", 0, 0.639, 0.25]], "relaxed_in": "r²SCAN", "starting_structure": "a calculated one from the Alexandria database"}, "values": {"magnetic_order": "antiferromagnetic", "kind_of_order_is_decided_in_this_method": true, "net_moment_μB_per_formula_unit": 0.0, "site_moments_μB": {"Y": [0.09, -0.09]}, "list_of_orders": [{"order": "the ground state's order", "energy_meV_per_magnetic_atom": -7.0}, {"order": "parallel spins", "energy_meV_per_magnetic_atom": 0}, {"order": "no moments", "energy_meV_per_magnetic_atom": 4.4}]}, "ground_state": {"method": "r²SCAN", "program": "dft", "energy_above_hull_meV_per_atom": 94}, "notes_on_the_results": {"notes": ["By their coarse meshes of k-points, the list's energies can be several meV off.", "Spins are opposed in half of the Y–Y pairs at 3.47 Å and in all at 3.50 Å. The spins form alternating (102) layers, 1.6 Å apart. Only some starts reach its moments, and DFT often gives such a metal moments that the real one lacks, so this one's may not be real.", "This is the lowest state found from seven collinear starts. The list's distances and energies, per Y, are from rougher runs with fewer k-points, on the structure relaxed from parallel spins. With the two compared states relaxed and with the full k-points, this state lies 7.3 meV per Y below parallel spins."]}}